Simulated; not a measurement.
{"formula": "La8Ir3PTe4", "space_group": "R-3m", "property": "optical response and colour of a metal", "method": {"name": "r²SCAN+rVV10", "program": "dft", "known_error": "In our tests on 21 metals, its reflectance near 633 nm missed the measured one by 4 percentage points in the median, but by 19 to 28 in copper, TiN and AuAl₂, and in an earlier test by 38 in VN."}, "notes": ["The spectrum is that of independent particles, without local fields or spin–orbit coupling. The free electrons' damping isn't calculated, but taken as 0.1 eV. The transitions between bands are smeared by 0.1 eV, and their lifetimes, which would smooth peaks and dips, are left out.", "A reflectance is a flat surface's at normal incidence, and the colour is that of its mirror reflection in daylight. They and ε are means over polarisations. The film is free-standing and has that mean ε, and the sunlight is AM1.5G. The sphere is far smaller than the wavelength, and a value for a range is a mean over photon energy.", "r²SCAN+rVV10 misplaces the f levels of La, so the transitions from or to them are unreliable.", "The lowest plasmon is taken as the first energy at which ε₁ rises through zero with an ε₂ under 2, or under 5 if that zero is sharp. The strongest peak of energy loss can lie far higher. Over 8 eV ε₁ often grazes zero, so the plasmon can be many eV wide, and another zero could have counted. Its energy hasn't been tested against measurement."], "structure": {"cell": {"a": 8.614, "c": 22.632}, "sites": [["La", "6c", 0, 0, 0.2378], ["La", "18h", 0.1629, 0.8371, 0.0969], ["Ir", "9d", 0.5, 0, 0.5], ["P", "3b", 0, 0, 0.5], ["Te", "3a", 0, 0, 0], ["Te", "9e", 0.5, 0, 0]], "relaxed_in": "r²SCAN+rVV10", "starting_structure": "a calculated one from the Alexandria database"}, "values": {"unscreened_plasma_energy_of_free_electrons_eV": 2.31, "least_unscreened_plasma_energy_over_polarisations_eV": 2.1, "polarisation_of_plasmon_and_onset": "along c", "lowest_plasmon_eV": 11.25, "interband_onset_eV": null, "reflectance_percent": {"450 nm": 46, "550 nm": 39, "633 nm": 35, "650 nm": 34}, "permittivity_at_633_nm": {"ε1": 14, "ε2": 4.5}, "interband_ε2": {"0.5 eV": 23, "0.75 eV": 9.4, "1 eV": 4.8, "1.25 eV": 3.8, "1.5 eV": 3.3, "2 eV": 5.0, "3 eV": 15, "5 eV": 9.7}, "colour_CIELAB": {"L*": 69, "a*": -2, "b*": -7, "C*": 7}, "sunlight_absorbed_by_an_opaque_piece_percent": 63, "daylight_through_a_10_nm_film_percent": 37, "width_of_hyperbolic_range_eV": 0.0, "absorption_of_a_small_sphere_in_water_um2_per_um3": {"400 to 700 nm": 7.9, "700 to 1350 nm": 6.2}, "mean_interband_ε2_from_800_to_2500_nm": 7.2}, "ground_state": {"method": "r²SCAN+rVV10", "program": "dft", "energy_above_hull_meV_per_atom": 31, "magnetic_order": "none"}, "notes_on_the_results": {"notes": ["The free electrons' plasma energy is 2.31 eV (2.1 across c and 2.7 along c). The plasmon is given for light polarised along c, where the crystal conducts best. That polarisation's ε₁ first rises through zero at 0.97 eV, but with an ε₂ of 4.0 that is too damped to count as a plasmon. With such a loss a zero counts only if its width is under a fifth of its energy, and this one's width is 0.28 eV, which depends on the assumed damping. The lowest zero that is sharp, or has little loss, is the plasmon at 11.25 eV.", "Up to 8 eV, the mean ε₂ of the transitions between bands has a local peak of 17 at 2.8 eV. For light polarised along c, the ε₂ of the transitions between bands is already over 1 at 0.3 eV, the lowest energy that is looked at, so no onset is given. A clear window, in which it stays under 1 just above the plasmon, is looked for only where the plasmon lies under 5 eV.", "Between 0.5 and 5 eV, a small sphere of it in water absorbs with its most prominent peak at 0.92 eV, where its cross-section for each volume is 15 μm² per μm³ and ε is −1.6 + 4.3i for the polarisation that absorbs most. By 5 eV that cross-section has risen further, to 49. The sphere's plasmon needs ε₁ near −3.5 and a small ε₂.", "From 4.92 eV to 5.07 eV, ε₁ is negative for one polarisation and positive for another. But to count as hyperbolic it has to be larger in size than ε₂ in both, and no such range is 0.05 eV wide. Within that stretch it comes nearest at 5.00 eV, where ε is −0.28 + 9.1i across c and 1.0 + 11i along c."]}, "run_times": {"this_property": ["r²SCAN+rVV10 single point with independent-particle optics (16 atoms, 5×5×5 k-mesh, 348 bands, k·p interpolation between the k-points): 78 s on 16 vCPUs (AMD EPYC)."]}}